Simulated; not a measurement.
{"formula": "CoS2", "space_group": "Pnnm", "property": "magnetic moments under pressure", "method": {"name": "r²SCAN, from cells of slightly less and more volume with the shape and atoms relaxed, at 0 K", "program": "dft", "known_error": "In our tests of r²SCAN on three strongly magnetic metals, the net moment's fall with pressure was within 12% of the measured one in two of them, but three times too small in YFe₂, and in 29 crystals whose d ln m/d ln V was 1 or more, another meta-GGA found no magnetic order in half, and typically differed by a factor of two in the rest."}, "notes": ["The remaining notes are on the crystal's structure and ground state.", "Without a U, r²SCAN can turn an insulating sulfide or selenide with moments into a metal, as r²SCAN did GaV₄S₈ in our tests, though most such metals had no gap in HSE06 either.", "r²SCAN can give a metal moments that are too large, or that the real one lacks, and can choose the wrong order."], "structure": {"cell": {"a": 4.521, "b": 5.491, "c": 3.478}, "sites": [["Co", "2a", 0, 0, 0], ["S", "4g", 0.1882, 0.3852, 0]], "relaxed_in": "r²SCAN", "starting_structure": "a calculated one from the Alexandria database"}, "values": {"log_moment_slope_with_log_volume": 0.82, "hydrostatic_bulk_modulus_GPa": 118}, "measured": ["Measured on CoS2 (cattierite, Pa-3): bulk modulus 118.3 GPa (single crystal, linear P-V fit to 3.6 GPa, static compression).", "Measured on CoS2 (cattierite, Pa-3): bulk modulus 118.3 GPa (single crystal, isothermal, linear P-V fit to 3.6 GPa, static compression)."], "ground_state": {"method": "r²SCAN", "program": "dft", "energy_above_hull_meV_per_atom": 0, "magnetic_order": "ferromagnetic"}, "notes_on_the_results": {"notes": ["With 2% less and more volume (steps of 0.02 in ln V), and the shape and atoms relaxed, in the same magnetic order, the pressure changes by +2.48 and −2.24 GPa, which is a bulk modulus of 118 GPa. Each 1% of volume changes a by 0.31%, b by 0.28% and c by 0.41%.", "The integral of the spin density's size, which is 0.42 μB per atom, changes by −1.54% when squeezed and by +1.76% when stretched, so d ln m/d ln V is 0.82. The net moment doesn't change."]}, "run_times": {"this_property": ["r²SCAN relaxation in a fixed cell, 8 runs (6 atoms, 980 k-points, spin-polarised): from 9 s (1 step) to 22 s (2 steps) on 16 vCPUs, summing to 2.1 min."]}}